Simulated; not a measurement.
{"formula": "(NH4)2Ge7O15", "space_group": "C2/c", "property": "refractive index and optical absorption", "method": {"name": "r²SCAN by independent particles, moved to HSE06's gap, without excitons, local fields, phonons or spin–orbit coupling", "program": "dft", "known_error": "In our tests on 54 crystals with direct gaps over 1.2 eV, it missed the refractive index measured below the gap by 3% on average, while Abbe numbers were about a quarter too high, and absorption near the edge was often only half the measured."}, "notes": ["The remaining notes are on the crystal's structure and ground state.", "The gap in r²SCAN is typically 20 to 30% too narrow, by our tests."], "structure": {"cell": {"a": 13.073, "b": 7.295, "c": 15.207, "beta": 103.61}, "sites": [["N", "8f", 0.0447, 0.1256, 0.429], ["H", "8f", 0.034, 0.1534, 0.0784], ["H", "8f", 0.061, 0.0122, 0.9197], ["H", "8f", 0.0729, 0.2066, 0.3848], ["H", "8f", 0.0851, 0.1609, 0.4934], ["Ge", "4c", 0.25, 0.25, 0], ["Ge", "8f", 0.0448, 0.3976, 0.8532], ["Ge", "8f", 0.1836, 0.4507, 0.6238], ["Ge", "8f", 0.2403, 0.0254, 0.663], ["O", "4e", 0, 0.7182, 0.25], ["O", "8f", 0.0549, 0.4722, 0.1171], ["O", "8f", 0.1066, 0.2385, 0.9312], ["O", "8f", 0.1273, 0.4209, 0.3336], ["O", "8f", 0.1595, 0.2091, 0.6154], ["O", "8f", 0.1975, 0.1691, 0.0999], ["O", "8f", 0.2252, 0.0085, 0.2735], ["O", "8f", 0.2324, 0.493, 0.0317]], "relaxed_in": "r²SCAN", "starting_structure": "a calculated one from the Materials Project"}, "values": {"refractive_index_at_long_wavelengths": 1.67, "electronic_permittivity": 2.78, "refractive_index_at_589_nm": 1.69, "refractive_index_at_589_nm_by_polarisation": {"at 25° from a": 1.68, "at 39° from c": 1.69, "along b": 1.69}, "birefringence_at_long_wavelengths": 0.011, "birefringence_at_589_nm": 0.012, "abbe_number": 51, "onset_of_direct_absorption_at_1_per_μm_eV": 5.51, "onset_above_band_gap_eV": 0.62, "onset_of_direct_absorption_at_10_per_μm_eV": 6.25, "direct_absorption_at_589_nm_per_μm": 0, "efficiency_of_an_ideal_solar_cell_0.5_μm_thick_by_direct_absorption_percent": 0.0}, "ground_state": {"method": "r²SCAN", "program": "dft", "energy_above_hull_meV_per_atom": 2, "magnetic_order": "none"}, "notes_on_the_results": {"notes": ["Every transition is moved up by 1.21 eV, which makes the least direct gap 4.89 eV, as in HSE06. That is also its band gap.", "The transition across r²SCAN's least direct gap, at Γ, is forbidden or nearly so: its Kane energy 2|p|²/m is under 0.01 eV. The first transition at that point whose mean Kane energy is 1 eV or more lies 0.63 eV higher.", "Direct absorption that is under 1 per μm, but can still matter in a thick piece, begins at the least direct gap of 4.89 eV.", "Some polarisation reaches 1 per μm at 5.35 eV, and at 5.59 eV all of them do, a spread of 0.24 eV. The first polarisation lies nearly perpendicular to the ab plane and the last at 36° from a, 61° apart.", "The onsets share the error of HSE06's gap. In our tests on crystals other than halides to which it gave 4 to 6 eV, HSE06 missed 14 measured band gaps by 0.4 eV on average, nearly always too narrow, and 28 edges of absorption by as much, either way."]}, "run_times": {"this_property": ["HSE06 single point with band energies (64 atoms, 9 k-points, bands at 5 k-points): 48 s on 16 vCPUs (AMD EPYC).", "r²SCAN single point with independent-particle optics (64 atoms, 30 k-points, 370 bands, k·p interpolation between the k-points): 72 s on 16 vCPUs (AMD EPYC).", "r²SCAN single point with independent-particle optics (64 atoms, 30 k-points, 1 k-point for the optics, 100 empty bands): 36 s on 16 vCPUs (AMD EPYC).", "Together these used 42 vCPU-minutes."]}}